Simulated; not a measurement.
{"formula": "ZnGaAlO4", "space_group": "Imma", "property": "point defect", "of": {"defect": "In on Zn's site"}, "method": {"name": "r²SCAN supercell at one k-point, searched from several starting structures in PBEsol, corrected for its size, and set against HSE06's band edges", "program": "VASP 6.6.1, with our DFT code for the band edges and the permittivity, and pydefect 0.10.1 for the correction"}, "notes": ["Charges from +1 to −1 were calculated, in a supercell of 84 atoms whose images lie 10.0 Å apart. There, at one mean-value k-point, away from Γ, VASP relaxed ten defect structures with PBEsol, and then, with r²SCAN, the best at each charge that the defect held. A relaxation stops, often at its first step in the second functional, once it is predicted to gain under 4 meV more in the first or 8 meV in the second, and that gain is counted. One that runs out of steps may have up to 50 meV left. The size correction (after Kumagai and Oba) uses a static permittivity of 9.4 to 9.7 by axis.", "The remaining notes are on the crystal's structure and ground state.", "The gap in r²SCAN is typically 20 to 30% too narrow, by our tests."], "caution": "Some of these results are doubtful; see the notes after them.", "values": {"host_band_gap_eV": 5.1, "stable_charges": [1, 0], "further_charges_may_be_stable": true, "transition_levels": [{"charges": "+1/0", "above_valence_band_eV": null, "below_conduction_band_eV": null}], "formation_energy_with_fermi_level_at_valence_band_top_eV": {"+1": -2.94, "0": null, "-1": 7.74}, "formation_energy_with_fermi_level_in_mid_gap_eV": -0.39, "growth_for_these_energies": {"favours_the_defect": "most", "chemical_potentials_from_elements_at_0_K_eV": {"In": 0.0, "Zn": -0.56}, "in_equilibrium_with": ["the phases into which the crystal would decompose, in its place", "solid ZnGa₂O₄ from the Materials Project", "solid Ga₂O₃ from the Materials Project", "solid InO from Alexandria"]}, "unpaired_electrons": {"+1": 0, "0": 1}}, "structure": {"cell": {"a": 5.76, "b": 5.835, "c": 8.22}, "sites": [["Zn", "4e", 0, 0.25, 0.6266], ["Ga", "4a", 0, 0, 0], ["Al", "4c", 0.25, 0.25, 0.25], ["O", "8h", 0, 0.0309, 0.2414], ["O", "8i", 0.2298, 0.25, 0.0176]], "relaxed_in": "r²SCAN", "starting_structure": "a calculated one from the Alexandria database"}, "ground_state": {"method": "r²SCAN", "program": "our DFT code", "energy_above_hull_meV_per_atom": 8, "magnetic_order": "none"}, "notes_on_the_results": {"notes": ["Aligned by the mean electrostatic potential, HSE06's valence-band top lies 0.88 eV below r²SCAN's, and its conduction-band bottom 0.29 eV above r²SCAN's, whose gap is 3.93 eV with the supercell's settings. Unless it is said below, a deep level stays put while those edges move, so its depth changes by that edge's shift.", "It isn't known whether the defect can turn negative.", "At a charge of +1, it has 4 O at 2.02 Å, where Zn had 4 O at 1.96 Å. At a charge of 0 the defect has the localised electron. 37% of its orbital is on one In, with 37% in all on four O nearby. The In's 4 bonds to O, of 2.02 Å, lengthen by 0.09 Å.", "These energies put the crystal 8 meV per atom above its competing phases of other formulas, which is within the functional's error, so it is taken as level with them, which narrows the chemical potentials' range or fixes them.", "The following capture's numbers are only for information, and aren't settled, since the energy of one of its two charges isn't. At a charge of 0 the defect can capture a hole from the valence-band top, which frees 4.64 eV. The atoms then move, by 1.3 amu^½ Å in mass-weighted distance, and give 0.96 eV to phonons, so the emission peaks at 3.68 eV. Of that relaxation, 0.38 eV is the correction for the cell's size, mostly for the ions' polarisation beyond it. The motion and its forces are only those within the cell. By the forces that set off that motion, the phonons' mean energy is 82 meV, and so the Huang–Rhys factor is 12. That makes the band 0.66 eV wide at half its height in the cold, and 0.69 eV at 300 K. The two states' parabolas cross 3.5 eV up, which is the classical barrier to capture without light. Any error in HSE06's gap passes into these energies.", "At a charge of 0 the electron is loosely trapped. In our tests such ones came out up to 1.1 eV deeper than in HSE06, so that charge's energy and levels aren't settled.", "These numbers aren't settled, and are only for information. With the Fermi level at the valence-band top, the formation energy came out at 1.71 eV at a charge of 0. A localised carrier's energy is from an orbital of the distorted cell without it, and moves with its band edge from r²SCAN to HSE06. Counted from the valence-band top, the runs put the level (+1/0) at 4.64 eV.", "O₂ is taken as no richer than at 1000 K and 1 bar, and all else is at 0 K. With the Fermi level less than 2.94 eV above the valence-band top its energy is below zero, so it would form until it had pushed the Fermi level back.", "Only the nearest neighbours are listed, so longer bonds may be left out. HSE06 often makes so wide a gap too narrow, by a few tenths of an eV or, in the widest, by over 2 eV, so levels may lie further from one edge or both than is given, and one just inside the true gap may be missed. The edges' error also passes into the formation energies of charged states, and of those with a shallow or localised carrier."], "on_the_method": {"known_error": "Twenty donors' levels were 0.15 eV from measured ones on average, but the seven deeper than 0.1 eV were 0.4 off and the worst 1.4; formation energies were 0.5 eV off for Schottky and Frenkel pairs, nearly all in halides, and a like calculation of neutral oxygen vacancies was 0.8 eV off."}}, "run_times": {"this_property": ["Our DFT code, r²SCAN single point (14 atoms, 4×4×4 k-mesh): 5 s on 4 vCPUs (Intel Xeon 6975P-C).", "Our DFT code, HSE06 single point with band energies (14 atoms, 48 k-points, bands at 2 k-points): 25 s on 16 vCPUs (Intel Xeon).", "Our DFT code, r²SCAN single point with band energies (14 atoms, 5×5×5 k-mesh, bands at 4 k-points): 9 s on 4 vCPUs (Intel Xeon 6975P-C).", "Our DFT code, r²SCAN DFPT Γ-point phonons, permittivity and Born charges with their ground state (14 atoms, 4×4×4 k-mesh, further k-points of its own for the field's response): 63 s on 4 vCPUs (Intel Xeon 6975P-C).", "pydefect, finite-size charge corrections, 16 runs: 2 to 3 s each on 4 vCPUs (AMD EPYC), summing to 45 s.", "Its runs, timed or not, include those on the perfect crystal, and any on an element, but not those behind its hull of competing phases."]}}